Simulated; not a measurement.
{"formula": "Nb6RhC4", "space_group": "Cmcm", "property": "Bader charges", "method": {"name": "r²SCAN, with Bader's analysis of the density", "program": "our DFT code", "known_error": "In our tests on over 100 crystals, our DFT code's and VASP's mean charges of an element differed by 0.01 e in the median, and by about 0.3 e at most, in perchlorates, where our DFT code's match a calculation with all the electrons."}, "notes": ["Sites are numbered by element in the order of the structure's list, and are given only where an element's atoms differ by 0.05 e or more.", "A Bader charge is not an oxidation state: in a salt it's usually smaller, and in an alloy it also counts how the atoms share the space.", "Our own script averages the atoms' charges, and gives any maximum of the density on a bond between two like atoms of a non-metal or metalloid to those atoms.", "Electrons between the atoms, as in an electride, count as an atom's unless the density has a maximum there."], "structure": {"cell": {"a": 3.182, "b": 10.759, "c": 16.711}, "sites": [["Nb", "4a", 0, 0, 0], ["Nb", "4c", 0, 0.1451, 0.25], ["Nb", "8f", 0, 0.2794, 0.5779], ["Nb", "8f", 0, 0.4601, 0.1499], ["Rh", "4c", 0, 0.8328, 0.25], ["C", "8f", 0, 0.0908, 0.123], ["C", "8f", 0, 0.3619, 0.0399]], "relaxed_in": "r²SCAN", "starting_structure": "a calculated one from the Alexandria database"}, "values": {"mean_charges_e": {"Nb": 1.52, "Rh": -1.65, "C": -1.87}, "charges_of_unlike_sites_e": {"Nb1": 1.72, "Nb2": 1.14, "Nb3": 1.68, "Nb4": 1.47}, "mean_basin_volumes_Å3": {"Nb": 12.5, "Rh": 21.3, "C": 11.7}}, "ground_state": {"method": "r²SCAN", "program": "our DFT code", "energy_above_hull_meV_per_atom": 31, "magnetic_order": "none"}, "run_times": {"this_property": ["Our DFT code, r²SCAN single point with Bader charges (22 atoms, 375 k-points): 40 s on 16 vCPUs (Intel Xeon)."]}}